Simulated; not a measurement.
{"material": "P4₁2₁2 TeO₂(101) on Fm-3m ZrN(100)", "what": "A dielectric film's permittivity, and the inverse capacitance of its ideal interface, calculated in r²SCAN+rVV10", "check_against_measurements": "The interface capacitance from this method failed its check against measurements, so it is only an ideal, abrupt interface's and shouldn't be taken for a real device's. On six measured capacitors it did worse than guessing, being about 60 m²/F too low for two of amorphous Al₂O₃, for which sapphire stood in, and from 7 too low to 9 too high for the others. The permittivities were far better than guessing, but also missed the bars that were set beforehand: the static one through a few crystals with soft modes, and the electronic one narrowly.", "cell": {"method": "Both lattices are from r²SCAN+rVV10 in VASP, and the electrode is strained to fit the film. This is the pair's smallest fit, whose faces needn't be those that would grow. The learned potential PET-MAD, with D3's dispersion, relaxed 32 placings and chose the endings and how the two lie. r²SCAN+rVV10 in our DFT code then relaxed the stack to 0.01 eV/Å, within any symmetry that it nearly had, and with the electrode's last 3 Å held where that potential left it. The DFT runs have no spin. It wasn't searched for unstable modes, and nothing tests whether the two would react.", "film": {"bulk_lattice_lengths_A": [4.776, 4.776, 7.6], "atoms": 72, "thickness_between_outer_atoms_A": 23.8, "plane_at_the_interface_before_relaxing": "2 O and 1 Te"}, "electrode": {"bulk_lattice_lengths_A": [4.58, 4.58, 4.58], "atoms": 40, "thickness_between_outer_atoms_A": 9.9, "plane_at_the_interface_before_relaxing": "4 Zr and 4 N", "strain_in_the_plane": "+4.3% and −2.0%"}, "shortest_distance_across": "1.98 Å, from the electrode's Zr to the film's O"}, "warnings": ["Some of these results are doubtful; see the notes after them."], "definitions": "The permittivity is along the film's normal. For a film of thickness t, 1/C per area is t/(ε ε₀) plus this one interface's inverse capacitance, and a capacitor's other interface adds its own. t counts from where the film would begin if all its atoms had the density of its middle, and each Å by which that plane is moved into the film adds 11.29/ε m²/F. A negative value only means that the film acts thinner than t. The added oxide thickness is the same quantity in Å of SiO₂. The electrode's imperfect screening is included. A small part of that, the Fermi level's rise within its bands, was worked out from its levels outside the program. Here t counts from 1.04 Å above the electrode's highest atom. Our DFT code's own output counts t from the input's dielectric_boundary, midway between the two sides, and lacks that small part, so it prints another value.", "with_relaxed_ions": {"method": "r²SCAN+rVV10, on 6×3 k-points with 0.15 eV of Gaussian smearing. A charged sheet over the film draws in 3×10¹² electrons per cm², and the values come from a straight line through the potential's change in the film. The ions relax in its field, at 0 K, with the film free along its normal and in shear but clamped in its plane. Constant forces cancel those that the first relaxation left.", "program": "Our DFT code (PAW, 500 eV)", "known_error": "The permittivity was a median of 4% from measurements at room temperature, on 39 crystals, but four of the five measured above 30 came out 18 to 110% too high. The inverse capacitance failed its check, and in trials on about 40 stacks a thicker film, a tighter relaxation or an electrode's finer k-mesh moved it by up to 0.8 m²/F, but for one that then fell into another structure.", "warnings": ["Some of these results are doubtful; see the notes after them."], "why_null": "The film is too thin or uneven for one permittivity, which varies by 11% in its middle.", "errors_from_the_lines_bend_and_any_leak_alone": {"permittivity": 2.0, "inverse_capacitance_m2_per_F": 0.7}, "static_permittivity": null, "inverse_interface_capacitance_m2_per_F": -0.5, "added_oxide_thickness_A": -0.2, "notes_on_the_results": {"warnings": ["The gate stack's results may be inaccurate because the permittivity varies by 10.7% near the middle of the film. Use a thicker film of one material."]}}, "with_frozen_ions": {"method": "r²SCAN+rVV10, on 6×3 k-points with 0.15 eV of Gaussian smearing. A charged sheet over the film draws in 3×10¹² electrons per cm², and the values come from a straight line through the potential's change in the film. The ions are frozen.", "program": "Our DFT code (PAW, 500 eV)", "known_error": "The permittivity was 5% too high on average, against 36 measured crystals. This inverse capacitance wasn't compared with measurements. A k-mesh twice as fine moved it by up to 0.3 m²/F on ten electrodes. VASP repeated it within 0.5 on five of the six stacks that had a value in both codes.", "errors_from_the_lines_bend_and_any_leak_alone": {"permittivity": 0.02, "inverse_capacitance_m2_per_F": 0.1}, "electronic_permittivity": 5.25, "inverse_interface_capacitance_m2_per_F": 1.1, "added_oxide_thickness_A": 0.4}, "bulk_crystal": {"method": "The dielectric response of the film's bulk crystal in r²SCAN+rVV10, along the film's normal, at 0 K and in a fixed cell", "program": "our DFT code", "known_error": "Against measurements, the electronic value was 5% too high on average (41 crystals). The static one was a median of 5% off (43), but up to 60% too high where a mode is soft, and over three times too high in rutile.", "pressure_at_this_lattice_GPa": 0.4, "static_permittivity": 21.9, "electronic_permittivity": 5.22}, "structure": {"about": "As relaxed above. The first 72 atoms are the film's.", "cell_in_the_plane_A": [[4.776, 0.0], [0.0, 8.976]], "symbols": "Te O O O Te O O Te O O O Te Te O O O Te O O Te O O O Te Te O O O Te O O Te O O O Te Te O O O Te O O Te O O O Te Te O O O Te O O Te O O O Te Te O O O Te O O Te O O O Te Zr N Zr N Zr N Zr N Zr N Zr N Zr N Zr N Zr N Zr N Zr N Zr N Zr N Zr N Zr N Zr N Zr N Zr N Zr N Zr N", "positions_A": "4.77 5.08 40.59; 0.75 3.03 40.46; 3.94 6.83 40.70; 4.11 0.57 40.21; 2.75 8.28 39.89; 3.40 4.35 39.53; 1.08 5.75 39.11; 0.23 2.00 38.99; 1.64 0.76 38.76; 1.66 3.20 37.82; 3.15 7.64 38.16; 2.32 4.93 37.84; 4.71 7.95 36.70; 0.73 5.37 36.50; 4.18 0.77 36.52; 3.69 3.40 36.00; 2.56 1.89 35.72; 3.51 7.06 35.55; 1.13 8.39 35.02; 0.16 4.65 34.83; 1.29 3.17 34.59; 1.79 5.71 33.98; 3.12 1.30 34.00; 2.32 7.52 33.84; 4.71 1.55 32.65; 0.75 7.80 32.47; 4.18 3.35 32.46; 3.70 5.92 31.90; 2.57 4.43 31.61; 3.57 0.64 31.45; 1.18 2.00 30.98; 0.18 7.19 30.77; 1.32 5.71 30.48; 1.79 8.28 29.94; 3.13 3.81 29.91; 2.34 1.11 29.79; 4.73 4.10 28.54; 0.74 1.40 28.41; 4.18 5.90 28.41; 3.72 8.48 27.88; 2.59 7.00 27.55; 3.58 3.21 27.33; 1.19 4.58 26.88; 0.18 0.76 26.72; 1.33 8.27 26.42; 1.77 1.87 25.86; 3.22 6.42 25.87; 2.32 3.67 25.68; 4.68 6.62 24.37; 0.67 3.92 24.34; 4.19 8.46 24.19; 3.57 2.07 23.77; 2.53 0.54 23.50; 3.38 5.72 23.39; 0.92 6.92 22.47; 0.16 3.33 22.63; 1.15 1.75 22.38; 1.81 4.22 21.83; 3.04 8.97 21.74; 2.27 6.02 21.46; 4.66 0.13 20.56; 1.17 6.03 19.83; 4.02 1.90 19.99; 3.63 4.50 19.61; 2.47 2.66 19.08; 3.84 8.03 19.34; 1.58 0.83 18.96; 4.57 5.68 18.48; 0.64 4.18 17.56; 3.08 5.18 16.94; 3.11 2.46 17.30; 2.01 8.54 17.36; 4.58 8.19 6.19; 2.19 8.19 6.00; 2.19 8.19 8.37; 2.19 1.46 8.34; 4.58 8.20 10.59; 2.19 8.19 10.68; 2.20 8.19 12.91; 4.58 8.20 13.02; 4.59 8.22 15.24; 2.22 8.07 15.03; 4.58 3.70 6.19; 2.19 3.70 6.00; 2.19 3.70 8.37; 2.19 5.95 8.34; 4.57 3.70 10.56; 2.19 3.70 10.65; 2.17 3.70 12.89; 4.56 3.71 12.85; 4.33 3.72 15.90; 2.14 3.66 15.00; 2.19 1.46 6.19; 4.58 1.46 6.00; 4.58 1.46 8.37; 4.58 3.70 8.34; 2.19 1.45 10.60; 4.58 1.46 10.66; 4.58 1.53 12.94; 2.18 1.45 12.99; 2.20 1.54 15.29; 4.56 1.55 15.14; 2.19 5.95 6.19; 4.58 5.95 6.00; 4.58 5.95 8.37; 4.58 8.19 8.34; 2.19 5.94 10.57; 4.58 5.94 10.68; 4.57 5.88 12.93; 2.20 5.94 12.95; 2.14 5.86 15.33; 4.71 5.97 15.07"}, "notes_on_the_results": {"warnings": ["At the interface, 3 O and 1 Te of the film's atoms lost at least half of their bonds within it."]}, "run_times": ["structure search with the learned potential PET-MAD and D3 (112 atoms): 312 s on 16 vCPUs (AMD EPYC).", "r²SCAN+rVV10 relaxation of the stack in our DFT code (112 atoms): 642 s on 16 vCPUs (AMD EPYC).", "r²SCAN+rVV10 gating of the stack with frozen ions in our DFT code (112 atoms): 631 s on 16 vCPUs (AMD EPYC).", "r²SCAN+rVV10 gating of the stack with relaxed ions in our DFT code (112 atoms): 1,862 s on 32 vCPUs (AMD EPYC).", "r²SCAN+rVV10 dielectric response of the bulk crystal in our DFT code (12 atoms): 99 s on 16 vCPUs (AMD EPYC)."]}